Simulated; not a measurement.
{"formula": "Ba2Cu2AlF11", "space_group": "P3_2", "property": "magnetic ground state among collinear orders", "method": {"name": "r²SCAN", "program": "dft", "known_error": "On insulators without a U in our tests, it told rightly whether a magnet has a net moment or is an antiferromagnet in 124 of 135, missed measured ordered moments by 0.4 μB on average, and gave an order to 9 of 22 that really have none. Its competing phases and elements may have used one too. Put on one zero, their energies agreed within 0.13 meV per atom in nine of ten, but about one magnetic run in fifty ended in another state."}, "notes": ["The moments are spins alone, and a site's is that within a sphere whose radius is about 0.4 of its atom's shortest bond.", "A label such as Cu1 counts that element's sites, in the structure's order."], "caution": "Some of these results are doubtful; see the notes after them.", "values": {"magnetic_order": "ferrimagnetic", "kind_of_order_is_decided_in_this_method": true, "net_moment_μB_per_formula_unit": 0.0, "site_moments_μB": {"Cu1": [0.76, -0.76], "Cu2": [0.76, -0.76], "F3": [0.06, -0.06], "F7": [0.05, -0.05], "F8": [0.07, -0.07], "F9": [0.1, -0.1, 0.0], "F11": [0.06, -0.06]}, "list_of_orders": [{"order": "spins opposed in none of the Cu1–Cu2 pairs at 3.13 Å, all at 3.35 Å, all at 5.72 Å and none at 5.86 Å", "energy_meV_per_magnetic_atom": -5.6}, {"order": "the ground state's order (spins opposed in 1/3 of the Cu1–Cu2 pairs at 3.13 Å, all at 3.35 Å, all at 5.72 Å and 1/3 at 5.86 Å)", "energy_meV_per_magnetic_atom": -5.5}, {"order": "spins opposed in 1/3 of the Cu1–Cu2 pairs at 3.13 Å, all at 3.35 Å, 1/3 at 5.72 Å and 1/3 at 5.86 Å", "energy_meV_per_magnetic_atom": -5.4}, {"order": "spins opposed in all of the Cu1–Cu2 pairs at 3.13 Å, all at 3.35 Å, all at 5.72 Å and all at 5.86 Å", "energy_meV_per_magnetic_atom": -5.2}, {"order": "parallel spins", "energy_meV_per_magnetic_atom": 0}]}, "structure": {"cell": {"a": 7.307, "c": 14.062}, "sites": [["Ba", "3a", 0.0103, 0.1703, 0], ["Ba", "3a", 0.5244, 0.205, 0.8014], ["Cu", "3a", 0.103, 0.4598, 0.7465], ["Cu", "3a", 0.329, 0.3146, 0.5781], ["Al", "3a", 0.162, 0.5042, 0.2643], ["F", "3a", 0.0031, 0.248, 0.3183], ["F", "3a", 0.0382, 0.3998, 0.1533], ["F", "3a", 0.0448, 0.1754, 0.5401], ["F", "3a", 0.0726, 0.7411, 0.0428], ["F", "3a", 0.0779, 0.6247, 0.582], ["F", "3a", 0.2247, 0.5447, 0.8931], ["F", "3a", 0.262, 0.5965, 0.3854], ["F", "3a", 0.3014, 0.1128, 0.1165], ["F", "3a", 0.4233, 0.3487, 0.4456], ["F", "3a", 0.431, 0.3875, 0.9586], ["F", "3a", 0.5775, 0.188, 0.2863]], "relaxed_in": "r²SCAN", "starting_structure": "a calculated one from the Materials Project"}, "ground_state": {"method": "r²SCAN", "program": "dft", "energy_above_hull_meV_per_atom": 0}, "notes_on_the_results": {"notes": ["By their coarse meshes of k-points, the list's energies can be several meV off.", "Its opposed Cu moments are equal, as in an antiferromagnet, and it counts as ferrimagnetic only because no symmetry relates their sites. Spins are opposed in 1/3 of the Cu1–Cu2 pairs at 3.13 Å and in all at 3.35 Å.", "No state is clearly lower than this one, of those found from 19 collinear starts. The list's distances and energies, per Cu, are from rougher runs with fewer k-points, on the structure relaxed from parallel spins. With the full k-points, and relaxed only where that promised a gain, this state lies 5.5 meV per Cu below parallel spins. Relaxing this order promised next to no gain, so its structure is the one to which the parallel start relaxed. The list leaves out further states, from −3.8 up.", "Without a U, the gap in r²SCAN of a compound with moments on an open d shell can be several times too narrow."]}}